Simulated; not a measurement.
{"formula": "Pt3InGa2", "space_group": "P2_1/m", "property": "electric field gradients and quadrupole couplings", "method": {"name": "r²SCAN", "program": "dft", "known_error": "These runs use's own PAW data, which differ from the ground state's."}, "notes": ["The gradients are for atoms at rest. Vzz is the tensor's principal value of largest size. A coupling is the size of eQVzz/h, for the isotope's tabulated quadrupole moment Q (Stone, IAEA, INDC(NDS)-0833, 2021). A site's number counts its element's sites in the structure's order.", "Spin–orbit coupling is left out, which can move the gradients at and beside Pt and In. In our tests it moved some heavy elements' by next to nothing, and Bi's in Bi₂Se₃ by over half."], "caution": "Some of these results are doubtful; see the notes after them.", "values": {"sites": {"Pt1": {"Vzz_1e21_V_per_m2": -19.1, "asymmetry": 0.18, "Vzz_axis": "towards a neighbouring Pt"}, "Pt2": {"Vzz_1e21_V_per_m2": -28.1, "asymmetry": 0.01, "Vzz_axis": "towards a neighbouring Pt"}, "Pt3": {"Vzz_1e21_V_per_m2": -18.1, "asymmetry": 0.35, "Vzz_axis": "towards a neighbouring Pt"}, "In": {"Vzz_1e21_V_per_m2": 7.63, "asymmetry": 0.5, "isotope": "115In", "quadrupole_coupling_size_MHz": 142, "highest_NQR_line_MHz": 23.3}, "Ga1": {"Vzz_1e21_V_per_m2": 9.2, "asymmetry": 0.1, "isotope": "69Ga", "quadrupole_coupling_size_MHz": 38.0, "highest_NQR_line_MHz": 19.1}, "Ga2": {"Vzz_1e21_V_per_m2": -3.3, "asymmetry": 0.28, "isotope": "69Ga", "quadrupole_coupling_size_MHz": 13.6, "highest_NQR_line_MHz": 6.91}}}, "structure": {"cell": {"a": 6.819, "b": 4.009, "c": 7.956, "beta": 106.29}, "sites": [["Pt", "2e", 0.1109, 0.25, 0.1324], ["Pt", "2e", 0.2151, 0.25, 0.4961], ["Pt", "2e", 0.3456, 0.25, 0.8617], ["In", "2e", 0.5271, 0.25, 0.3332], ["Ga", "2e", 0.7287, 0.25, 0.9734], ["Ga", "2e", 0.965, 0.25, 0.6827]], "relaxed_in": "r²SCAN", "starting_structure": "a calculated one from the Alexandria database"}, "ground_state": {"method": "r²SCAN", "program": "dft", "energy_above_hull_meV_per_atom": 58, "magnetic_order": "none"}, "notes_on_the_results": {"notes": ["By Löwdin's projections in the DFT code, Pt1's d orbitals hold 9.04 electrons, and dxy + dx²−y² − (dxz + dyz)/2 − dz² is 0.00, with z along the axis of Vzz; Pt2's d orbitals hold 9.06 electrons, and dxy + dx²−y² − (dxz + dyz)/2 − dz² is +0.07, with z along the axis of Vzz; Pt3's d orbitals hold 9.07 electrons, and dxy + dx²−y² − (dxz + dyz)/2 − dz² is +0.01, with z along the axis of Vzz. These counts move charge from anions to cations, so they compare only between sites with like neighbours, and to about 0.03 electron. A positive imbalance makes Vzz more positive, but uneven p orbitals, which aren't counted, often outweigh it.", "The gradient at Pt1, Pt2 and Pt3 is what is left of large parts that cancel.", "At In, Ga1 and Ga2, a coarser mesh of k-points may change the gradient by up to a quarter, or by 0.04 × 10²¹ V/m² where it is small.", "We haven't compared a gradient at Pt1, Pt2 and Pt3 with measurement, so the known error doesn't cover it."]}, "run_times": {"this_property": ["r²SCAN single point with electric field gradients (12 atoms, 910 k-points): 42 s on 16 vCPUs (Intel Xeon).", "r²SCAN single point with electric field gradients on a coarser k-mesh as a check (12 atoms, 420 k-points): 2.1 min on 4 vCPUs (Intel Xeon).", "r²SCAN single point (12 atoms, 420 k-points): 21 s on 16 vCPUs (AMD EPYC).", "Together these used 25 vCPU-minutes."]}}